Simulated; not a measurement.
{"formula": "Zr2V3Rh", "space_group": "R-3m", "property": "Bader charges", "method": {"name": "r²SCAN, with Bader's analysis of the density", "program": "our DFT code", "known_error": "In our tests on over 100 crystals, our DFT code's and VASP's mean charges of an element differed by 0.01 e in the median, and by about 0.3 e at most, in perchlorates, where our DFT code's match a calculation with all the electrons."}, "notes": ["A Bader charge is not an oxidation state: in a salt it's usually smaller, and in an alloy it also counts how the atoms share the space.", "Our own script averages the atoms' charges, and gives any maximum of the density on a bond between two like atoms of a non-metal or metalloid to those atoms.", "Electrons between the atoms, as in an electride, count as an atom's unless the density has a maximum there."], "structure": {"cell": {"a": 5.177, "c": 12.784}, "sites": [["Zr", "6c", 0, 0, 0.3748], ["V", "9d", 0.5, 0, 0.5], ["Rh", "3a", 0, 0, 0]], "relaxed_in": "r²SCAN", "starting_structure": "a calculated one from the Alexandria database"}, "values": {"mean_charges_e": {"Zr": 1.25, "V": -0.07, "Rh": -2.29}, "mean_basin_volumes_Å3": {"Zr": 15.2, "V": 15.0, "Rh": 23.5}}, "ground_state": {"method": "r²SCAN", "program": "our DFT code", "energy_above_hull_meV_per_atom": 0, "magnetic_order": "none"}, "run_times": {"this_property": ["Our DFT code, r²SCAN single point with Bader charges (6 atoms, 1,024 k-points): 18 s on 4 vCPUs (AMD EPYC)."]}}